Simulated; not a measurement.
{"material": "amorphous Hf₆₉Sr₂₀Zr₁₁ oxynitride with 17% N", "family": "amorphous high-κ oxides", "design": {"base": "Hf", "second": "Zr", "second_percent": 11, "third": "Sr", "third_percent": 20, "fourth": null, "fourth_percent": 0, "nitrogen": 17}, "nominal_atomic_percent": {"Hf": 25.95, "N": 10.61, "O": 51.79, "Sr": 7.52, "Zr": 4.14}, "method": "One cell of this glass, which learned potentials quenched from the melt and DFT then relaxed. One cell's values scatter about the glass's. Springs kept the hot anions from pairing. So fast a quench leaves more disorder than a real glass has, and the composition may really crystallise or unmix. VASP then calculated the cells in r²SCAN+rVV10 at one k-point, without spin. A cell counts as relaxed if no force is over 0.15 eV/Å. A learned potential proposes how the ions follow a strain or a field, and directions in which it slides are pinned. That can leave one cell's modulus a fifth too high. The moduli are Voigt's averages, an upper bound. Neighbours are counted within 1.32 times the cation's usual distance to its three nearest anions, and their means are over the cations. The mean bond length averages each kind of bond's median. The formation energy is from the elements' crystals and molecules, whose runs had their own cutoff and k-meshes, with no correction. The electrons' responses are plain r²SCAN's. The spectrum is of independent electrons on a finer mesh, with the empty bands raised by HSE06's shift. Tauc's line is fitted where α is 30,000 to 200,000 per cm, and no gap is given where it ends well below the cells' lowest transitions. The index is at 633 nm, from ε∞ in a finite field, with that spectrum's dispersion.", "check_against_measurements": {"summary": "Against measurements on dense films and bulk glasses of oxides and oxynitrides, this method's mean error, and its root-mean-square error in a change, were: density 1% low and 5% (45 cases); Young's modulus 18% low and 21% (29 cases); index 1% high and 3% (34 cases); dielectric constant κ 3% low and 37% (76 cases); Tauc gap 13% low and 23% (31 cases, and 1 with no value). Over amorphous materials of all sorts, they were 1% high and 2% for 50 bond lengths, and 1% high and 13% for 53 coordination numbers. No formation energy or thermal conductivity was compared.", "properties": {"density": {"bar": "met", "least_change_taken_as_resolved": "12%"}, "Young's modulus": {"bar": "missed, with an error in a change of 21% (23% among films), against a bar of 11% and 64% for predicting no change", "least_change_taken_as_resolved": "26%"}, "refractive index": {"bar": "missed, with an error in a change of 4.1% among films, against a bar of 3.5% and 19% for predicting no change", "least_change_taken_as_resolved": "7%"}, "dielectric constant κ": {"bar": "missed, with an error in a change of 37% (45% among films), against a bar of 15% and 90% for predicting no change", "least_change_taken_as_resolved": "57%"}, "Tauc gap": {"bar": "missed, with an error in a change of 23%, against a bar of 9% and 39% for predicting no change", "least_change_taken_as_resolved": "26%"}, "mean bond length": {"bar": "missed, with an error in a change of 2.7% among films, against a bar of 2% and 22% for predicting no change", "least_change_taken_as_resolved": "4%"}, "mean coordination number": {"bar": "missed, with an error in a change of 13% (15% among films), against a bar of 10% and 69% for predicting no change", "least_change_taken_as_resolved": "17%"}}}, "atoms_in_the_cell": {"Hf": 25, "N": 10, "O": 51, "Sr": 8, "Zr": 4}, "density_g_per_cm3": 8.135, "youngs_modulus_gpa": 134.732, "mean_coordination": 6.324, "mean_bond_length_angstrom": 2.243, "formation_energy_ev_per_atom": -3.311, "static_dielectric_constant": 19.316, "refractive_index": 2.153, "tauc_gap_ev": 4.071, "bulk_modulus_gpa": 118.75, "shear_modulus_gpa": 51.389, "electronic_dielectric_constant": 4.446, "hse06_gap_between_levels_at_gamma_ev": 4.228, "failures": [], "structure_from_the_learned_potential": {"cubic_cell_side_angstrom": 11.03, "positions_angstrom": {"Hf": [[0.367, 1.761, 2.518], [6.476, 8.444, 10.833], [8.421, 9.988, 8.59], [6.201, 0.639, 0.437], [1.201, 7.874, 10.03], [7.078, 2.337, 7.159], [6.277, 9.341, 2.931], [7.603, 4.218, 1.001], [0.295, 10.973, 9.39], [9.65, 9.723, 0.934], [2.304, 4.984, 7.986], [5.938, 10.893, 5.81], [0.526, 8.189, 3.77], [5.99, 1.857, 3.343], [4.816, 3.383, 9.795], [4.127, 6.78, 10.198], [2.508, 10.87, 4.362], [8.879, 6.923, 2.656], [9.526, 2.07, 10.743], [8.697, 6.385, 9.998], [9.857, 6.726, 6.449], [10.05, 3.956, 8.307], [3.428, 7.273, 2.332], [0.834, 9.578, 6.633], [1.703, 2.624, 9.97]], "N": [[0.525, 10.156, 4.704], [10.051, 6.68, 4.418], [9.089, 4.151, 10.364], [8.726, 8.408, 7.056], [3.039, 3.038, 8.298], [2.48, 7.261, 0.42], [8.93, 2.975, 6.957], [0.254, 2.432, 0.585], [10.398, 8.167, 2.089], [9.409, 0.028, 10.168]], "O": [[5.02, 1.29, 6.933], [6.559, 3.525, 8.726], [3.106, 3.505, 0.106], [2.796, 9.924, 6.242], [6.751, 10.291, 9.917], [5.616, 9.206, 6.713], [8.55, 8.469, 10.113], [7.677, 2.118, 0.59], [7.291, 9.822, 4.691], [4.386, 2.982, 4.058], [9.217, 4.929, 2.303], [6.905, 0.311, 2.446], [0.211, 5.092, 7.008], [7.812, 6.335, 0.786], [7.056, 1.617, 5.091], [10.457, 2.462, 4.086], [10.855, 2.056, 9.004], [5.746, 4.301, 0.267], [5.567, 6.65, 6.451], [4.676, 8.545, 9.663], [6.671, 6.709, 9.384], [5.031, 1.395, 10.03], [7.238, 7.465, 3.708], [2.98, 4.792, 6.086], [0.924, 4.44, 9.418], [2.399, 9.162, 2.973], [1.464, 9.42, 8.631], [4.775, 10.995, 4.148], [3.914, 5.295, 2.507], [10.666, 6.747, 10.182], [1.58, 3.606, 2.613], [10.059, 0.275, 2.013], [2.454, 6.896, 8.7], [4.391, 5.243, 8.822], [2.125, 0.653, 9.928], [8.838, 5.647, 8.116], [7.739, 8.94, 1.526], [5.153, 7.232, 0.887], [1.971, 6.746, 3.704], [0.744, 7.693, 6.22], [5.302, 9.877, 1.079], [2.186, 0.944, 2.657], [7.874, 5.962, 5.928], [6.895, 3.614, 2.895], [2.441, 1.587, 5.455], [4.834, 1.765, 1.637], [7.512, 0.277, 7.329], [0.492, 9.61, 10.974], [10.361, 10.627, 7.604], [4.777, 8.059, 3.645], [5.902, 3.865, 6.292]], "Sr": [[2.838, 10.413, 0.941], [5.582, 5.335, 4.268], [4.037, 10.611, 8.525], [8.688, 3.96, 4.565], [9.398, 0.539, 5.284], [0.987, 4.689, 4.641], [0.329, 5.011, 0.857], [3.482, 7.614, 5.935]], "Zr": [[3.765, 2.792, 6.232], [6.588, 5.423, 7.643], [7.116, 7.989, 5.811], [3.483, 3.391, 2.168]]}}, "structure_relaxed_by_dft": {"cubic_cell_side_angstrom": 10.979, "positions_angstrom": {"Hf": [[0.394, 1.773, 2.515], [6.46, 8.354, 10.828], [8.362, 9.916, 8.539], [6.187, 0.616, 0.427], [1.244, 7.845, 9.952], [7.045, 2.309, 7.141], [6.202, 9.295, 2.95], [7.546, 4.234, 0.984], [0.306, 10.929, 9.309], [9.564, 9.668, 0.847], [2.284, 4.959, 7.943], [5.903, 10.83, 5.79], [0.506, 8.168, 3.73], [5.989, 1.841, 3.306], [4.792, 3.349, 9.748], [4.14, 6.672, 10.208], [2.532, 10.822, 4.298], [8.795, 6.941, 2.624], [9.51, 1.987, 10.834], [8.683, 6.347, 9.941], [9.818, 6.679, 6.435], [10.002, 3.898, 8.311], [3.393, 7.229, 2.344], [0.848, 9.556, 6.563], [1.698, 2.625, 9.95]], "N": [[0.52, 10.163, 4.629], [9.97, 6.696, 4.387], [9.054, 4.134, 10.351], [8.686, 8.341, 7.073], [3.041, 3.034, 8.264], [2.454, 7.153, 0.43], [8.914, 2.908, 6.928], [0.32, 2.509, 0.609], [10.351, 8.153, 2.043], [9.35, 0.03, 10.071]], "O": [[4.987, 1.272, 6.91], [6.546, 3.488, 8.706], [3.115, 3.513, 0.12], [2.811, 9.898, 6.164], [6.719, 10.205, 9.885], [5.596, 9.155, 6.733], [8.555, 8.444, 10.133], [7.59, 2.14, 0.577], [7.268, 9.772, 4.692], [4.389, 2.946, 4.05], [9.149, 4.943, 2.276], [6.913, 0.298, 2.423], [0.201, 5.056, 6.986], [7.752, 6.354, 0.761], [7.005, 1.612, 5.072], [10.376, 2.448, 4.058], [10.811, 2.03, 9.036], [5.694, 4.395, 0.223], [5.534, 6.61, 6.424], [4.632, 8.473, 9.697], [6.643, 6.708, 9.349], [5.001, 1.359, 9.973], [7.151, 7.413, 3.707], [2.967, 4.78, 6.043], [0.92, 4.423, 9.376], [2.388, 9.13, 2.918], [1.513, 9.39, 8.544], [4.783, 10.903, 4.08], [3.854, 5.241, 2.521], [10.646, 6.734, 10.046], [1.54, 3.585, 2.645], [9.931, 0.461, 1.736], [2.504, 6.859, 8.653], [4.412, 5.202, 8.748], [2.128, 0.653, 9.867], [8.786, 5.577, 8.086], [7.709, 8.877, 1.567], [5.13, 7.189, 0.963], [1.918, 6.706, 3.679], [0.731, 7.669, 6.171], [5.273, 9.823, 1.107], [2.242, 0.984, 2.597], [7.841, 5.926, 5.913], [6.855, 3.612, 2.875], [2.419, 1.592, 5.394], [4.823, 1.755, 1.609], [7.463, 0.259, 7.293], [0.489, 9.559, 10.883], [10.317, 10.573, 7.538], [4.711, 8.016, 3.705], [5.865, 3.841, 6.28]], "Sr": [[2.863, 10.384, 0.89], [5.524, 5.305, 4.254], [4.033, 10.517, 8.499], [8.63, 3.96, 4.537], [9.35, 0.566, 5.304], [0.976, 4.669, 4.636], [0.352, 5.054, 0.887], [3.462, 7.563, 5.964]], "Zr": [[3.758, 2.785, 6.195], [6.537, 5.384, 7.635], [7.078, 7.931, 5.797], [3.438, 3.327, 2.182]]}}, "run_times": ["melt and quench on the learned potential PET-MAD-S 1.6 (with VASP's single points, to correct its pressure), 6 runs (96 to 103 atoms): 7,170 to 8,631 s each on 4 vCPUs (AMD EPYC).", "r²SCAN+rVV10 relaxation in VASP, 6 runs (96 to 103 atoms): 389 to 808 s each on 16 vCPUs (AMD EPYC, Intel Xeon).", "r²SCAN response to a field in VASP, 4 runs (96 to 103 atoms): 1,351 to 2,582 s each on 16 vCPUs (AMD EPYC, Intel Xeon).", "r²SCAN+rVV10 force constants in VASP, 4 runs (96 to 103 atoms): 780 to 917 s each on 16 vCPUs (AMD EPYC).", "r²SCAN+rVV10 elastic constants in VASP, 6 runs (96 to 103 atoms): 851 to 1,833 s each on 16 vCPUs (AMD EPYC, Intel Xeon).", "HSE06 levels in VASP, 4 runs (96 to 103 atoms): 229 to 332 s each on 16 vCPUs (AMD EPYC, Intel Xeon).", "r²SCAN optical spectrum in VASP, 4 runs (96 to 103 atoms): 639 to 1,279 s each on 16 vCPUs (AMD EPYC, Intel Xeon)."]}